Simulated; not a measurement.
{"formula": "Na2RhF8", "space_group": "C2/m", "property": "magnetic ground state among collinear orders", "method": {"name": "r²SCAN", "program": "dft", "known_error": "On insulators without a U in our tests, it told rightly whether a magnet has a net moment or is an antiferromagnet in 124 of 135, missed measured ordered moments by 0.4 μB on average, and gave an order to 9 of 22 that really have none. Its competing phases and elements may have used any of our builds. Put on one zero, their energies agreed within 0.13 meV per atom in nine of ten, but about one magnetic run in fifty ended in another state."}, "notes": ["The moments are spins alone, and a site's is that within a sphere whose radius is about 0.4 of its atom's shortest bond. That holds only a third to three quarters of a 4d or 5d ion's spin.", "A label such as F1 counts that element's sites, in the structure's order."], "caution": "Some of these results are doubtful; see the notes after them.", "values": {"magnetic_order": "antiferromagnetic", "kind_of_order_is_decided_in_this_method": false, "net_moment_μB_per_formula_unit": 0.0, "site_moments_μB": {"Rh": [0.98, -0.98], "F1": [0.17, -0.17], "F2": [0.48, -0.48], "F3": [0.07, -0.07]}, "list_of_orders": [{"order": "the ground state's order (spins opposed in all of the Rh–Rh pairs at 4.69 Å and half at 6.05 Å)", "energy_meV_per_magnetic_atom": -5.4}, {"order": "spins opposed in all of the Rh–Rh pairs at 4.69 Å and all at 6.05 Å, with other directions of the spins on F (a net 1.0 μB per formula unit)", "energy_meV_per_magnetic_atom": -4.5}, {"order": "the same order of the metal spins, with other directions of the spins on F (a net 1.0 μB per formula unit)", "energy_meV_per_magnetic_atom": -4.4}, {"order": "spins opposed in all of the Rh–Rh pairs at 4.69 Å and all at 6.05 Å", "energy_meV_per_magnetic_atom": -4.3}, {"order": "parallel spins (a net 1.0 μB per formula unit)", "energy_meV_per_magnetic_atom": 0}]}, "structure": {"cell": {"a": 9.716, "b": 7.212, "c": 4.692, "beta": 113.26}, "sites": [["Na", "4i", 0.3344, 0, 0.6613], ["Rh", "2a", 0, 0, 0], ["F", "4i", 0.1192, 0, 0.78], ["F", "4i", 0.424, 0, 0.2814], ["F", "8j", 0.1275, 0.1804, 0.2638]], "relaxed_in": "r²SCAN", "starting_structure": "a calculated one from the Alexandria database"}, "ground_state": {"method": "r²SCAN", "program": "dft", "energy_above_hull_meV_per_atom": 23}, "notes_on_the_results": {"notes": ["By their coarse meshes of k-points, the list's energies can be several meV off.", "The magnetic order is undecided, since the lowest states are too close to rank with confidence. One of them has a net moment of 1.0 μB per formula unit, and the values are for another. Spins are opposed in all of the Rh–Rh pairs at 4.69 Å and in half at 6.05 Å. The spins form alternating (1 1 −1) layers, 3.9 Å apart.", "This is the lowest state found from 25 collinear starts. The list's distances and energies, per Rh, are from rougher runs with fewer k-points, on one structure close to the final one. With the full k-points, and relaxed only where that promised a gain, this state lies 4.5 meV per Rh below parallel spins. Relaxing this order promised next to no gain, so its structure is the one to which the parallel start relaxed. In the list, each spin on F was started as it lies to its nearest metal spin in this state, unless it has other directions. The list leaves out further states, from −4.2 up.", "Without a U, the gap in r²SCAN of a compound with moments on an open d shell can be several times too narrow.", "The ground state leaves out spin–orbit coupling, which is strong on Rh, and can change or remove the moments, and with them the order and any gap."]}}